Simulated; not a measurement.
{"formula": "Tl2Mn3Cl8", "space_group": "C2/m", "property": "phonon spectrum", "method": {"name": "harmonic phonons by finite displacements in r²SCAN+U+rVV10", "program": "The DFT code for the forces and phonopy 4.13 for the interpolation, with our own scripts for the force constants and sums", "known_error": "In our tests of r²SCAN on magnetic insulators, mostly with a U, the highest optical frequency at Γ, without any longitudinal shift, was typically 1% from the measured one and at worst 35% (17 crystals), and the entropy, which lacks the spins' part, up to 22% too low (4)."}, "notes": ["The force constants are from frozen waves at 8 distinct wavevectors, on a superlattice that is at least 13 Å across.", "Its magnetic state has less symmetry than its space group, as has any distortion that comes with it, which can split modes, and where it makes two kinds of one named point, the softer is listed.", "The LO–TO splitting is from Born charges and ε∞ found by perturbation theory with PBEsol+U, on the crystal as relaxed in PBEsol+U, with a U of 3.9 eV on Mn, so the longitudinal modes and the highest frequency are less sure than the rest.", "The optical frequencies at Γ are without the shift of the longitudinal modes.", "The sums over the modes are given whether or not the crystal survives to each temperature, and leave out anharmonicity, thermal expansion and the spins' part.", "An instability between the calculated wavevectors could be missed, as could a weak one to a uniform strain.", "The Debye temperature is that of a Debye spectrum with the same mean frequency, and can lie far from the usual one, which rests on the sound waves.", "The dispersion's lines are in the reciprocal axes of the conventional cell, and run from Γ up to the wave that doubles the primitive cell. A point with * is interpolated, which is least sure for the lowest branches, and can make a real mode imaginary. At ζ = 0 the longitudinal modes have their shift for that direction. The moments make some equivalent directions unlike. Each line is only one of those, and its indices don't say which.", "Wavevectors q are in the reciprocal axes of the conventional cell.", "The vibrations are calculated without spin–orbit coupling, which can shift them with such heavy atoms.", "The remaining notes are on the crystal's structure and ground state.", "In our tests on five chlorides and bromides, the gap in r²SCAN with a U was up to 1.5 eV too narrow.", "With spin–orbit coupling a gap in r²SCAN+U+rVV10 is usually too narrow, so it needn't be nearer the real one than the gap without.", "r²SCAN+U+rVV10 can choose the wrong magnetic order, or give one to a crystal that really has none."], "structure": {"cell": {"a": 15.258, "b": 7.496, "c": 6.521, "beta": 107.13}, "sites": [["Tl", "4i", 0.2649, 0, 0.8342], ["Mn", "2a", 0, 0, 0], ["Mn", "4h", 0, 0.2605, 0.5], ["Cl", "4i", 0.0962, 0, 0.3976], ["Cl", "4i", 0.394, 0, 0.5497], ["Cl", "8j", 0.0938, 0.2355, 0.8888]], "relaxed_in": "r²SCAN+U+rVV10 (U = 1.7 eV on Mn)", "starting_structure": "a calculated one from the Alexandria database"}, "values": {"has_imaginary_modes": false, "highest_frequency_cm-1": 285, "optical_frequencies_at_gamma_cm-1": [30, 39, 43, 45, 50, 60, 76, 83, 86, 87, 100, 105, 116, 123, 123, 129, 131, 142, 143, 146, 148, 160, 162, 174, 176, 200, 200, 215, 215, 220, 221, 233, 236, 244, 248, 251], "highest_longitudinal_frequency_at_gamma_cm-1": 283, "frequencies_at_zone_boundary_cm-1": {"q = (1/2, 1/2, 0)": [22, 28, 31, 36, 40, 44, 46, 54, 76, 81, 83, 88, 89, 96, 99, 116, 118, 122, 133, 135, 136, 142, 146, 156, 164, 170, 182, 186, 206, 210, 213, 215, 219, 229, 240, 242, 248, 248, 249], "q = (1/2, 1/2, 1/2)": [22, 27, 30, 38, 40, 42, 45, 72, 72, 76, 76, 84, 102, 104, 112, 114, 115, 121, 123, 129, 136, 142, 144, 156, 162, 176, 187, 188, 192, 207, 211, 217, 222, 225, 231, 243, 244, 247, 258], "q = (1, 0, 1/2)": [24, 27, 29, 34, 39, 41, 52, 58, 62, 70, 81, 91, 94, 95, 110, 112, 114, 118, 120, 125, 133, 147, 148, 161, 161, 176, 177, 191, 192, 202, 216, 218, 225, 226, 234, 239, 240, 248, 270], "q = (1, 0, 0)": [24, 27, 30, 36, 39, 41, 44, 62, 64, 73, 85, 87, 88, 100, 100, 110, 118, 123, 128, 137, 138, 145, 147, 149, 162, 164, 176, 187, 198, 201, 217, 220, 220, 221, 233, 240, 242, 253, 285], "q = (0, 0, 1/2)": [28, 31, 37, 41, 41, 42, 52, 52, 62, 69, 81, 91, 94, 97, 109, 111, 112, 119, 123, 123, 134, 144, 147, 158, 161, 173, 189, 191, 196, 216, 216, 216, 222, 226, 236, 240, 240, 251, 254]}, "dispersion_cm-1": {"(ζ, 0, 0)": {"ζ = 0": [0, 0, 0, 30, 39, 43, 45, 50, 72, 76, 86, 87, 98, 99, 105, 116, 123, 128, 129, 131, 142, 144, 146, 148, 160, 162, 174, 176, 200, 201, 215, 215, 220, 221, 236, 244, 245, 248, 283], "ζ = 1/2*": [11, 19, 35, 36, 38, 41, 42, 46, 71, 74, 85, 88, 93, 100, 103, 113, 121, 125, 128, 135, 140, 144, 146, 148, 161, 163, 176, 180, 199, 200, 216, 217, 221, 221, 235, 243, 244, 251, 284], "ζ = 1": [24, 27, 30, 36, 39, 41, 44, 62, 64, 73, 85, 87, 88, 100, 100, 110, 118, 123, 128, 137, 138, 145, 147, 149, 162, 164, 176, 187, 198, 201, 217, 220, 220, 221, 233, 240, 242, 253, 285]}, "(0, ζ, 0)": {"ζ = 0": [0, 0, 0, 30, 39, 45, 45, 50, 60, 76, 83, 86, 87, 105, 106, 116, 123, 123, 129, 131, 142, 143, 146, 153, 160, 162, 174, 200, 200, 202, 215, 215, 220, 231, 233, 244, 248, 251, 260], "ζ = 1/2*": [21, 25, 35, 35, 41, 44, 45, 54, 76, 83, 83, 88, 89, 96, 99, 114, 120, 121, 132, 134, 137, 142, 146, 156, 164, 173, 179, 186, 208, 208, 213, 214, 219, 233, 237, 243, 245, 246, 253], "ζ = 1": [24, 27, 30, 36, 39, 41, 44, 62, 64, 73, 85, 87, 88, 100, 100, 110, 118, 123, 128, 137, 138, 145, 147, 149, 162, 164, 176, 187, 198, 201, 217, 220, 220, 221, 233, 240, 242, 253, 285]}, "(0, 0, ζ)": {"ζ = 0": [0, 0, 0, 30, 39, 43, 45, 53, 61, 76, 84, 86, 87, 99, 105, 117, 123, 125, 129, 131, 142, 146, 148, 149, 162, 164, 174, 176, 200, 215, 215, 218, 221, 231, 236, 244, 248, 251, 262], "ζ = 1/4*": [20, 20, 35, 36, 39, 41, 44, 55, 66, 74, 78, 86, 91, 93, 108, 115, 115, 123, 129, 133, 136, 145, 147, 155, 160, 164, 181, 187, 198, 212, 215, 218, 223, 229, 239, 241, 245, 251, 258], "ζ = 1/2": [28, 31, 37, 41, 41, 42, 52, 52, 62, 69, 81, 91, 94, 97, 109, 111, 112, 119, 123, 123, 134, 144, 147, 158, 161, 173, 189, 191, 196, 216, 216, 216, 222, 226, 236, 240, 240, 251, 254]}}, "density_of_states": {"bin_width_cm-1": 20, "percent_of_modes": [1, 11, 8, 7, 8, 9, 10, 7, 6, 6, 8, 8, 8, 1, 0]}, "mean_frequency_cm-1": 136, "mean_frequency_by_element_cm-1": {"Tl": 43, "Mn": 148, "Cl": 156}, "debye_temperature_of_the_mean_frequency_K": 262, "widest_gap_cm-1": 0, "zero_point_energy_meV_per_atom": 25.4, "vibrational_free_energy_meV_per_atom": {"50 K": 24, "100 K": 17, "200 K": -8, "298 K": -45, "600 K": -202, "1000 K": -470}, "vibrational_entropy_J_per_K_mol_atoms": {"50 K": 7.5, "100 K": 17.2, "200 K": 31.4, "298 K": 40.8, "600 K": 57.8, "1000 K": 70.4}, "isochoric_heat_capacity_J_per_K_mol_atoms": {"50 K": 10.2, "100 K": 17.8, "200 K": 22.6, "298 K": 23.8, "600 K": 24.7, "1000 K": 24.8}, "isochoric_specific_heat_at_298_K_J_per_g_K": 0.362, "mean_on_site_force_constant_N_per_m": {"Tl": 29, "Mn": 86, "Cl": 59}, "rms_displacement_along_one_axis_at_298_K_Å": {"Tl": 0.182, "Mn": 0.148, "Cl": 0.16}, "rms_displacement_along_one_axis_at_0_K_Å": {"Tl": 0.048, "Mn": 0.054, "Cl": 0.063}, "rms_displacement_by_axis_at_298_K_Å": {"Tl": {"a": 0.168, "b": 0.199, "c": 0.182}, "Mn": {"a": 0.163, "b": 0.142, "c": 0.137}, "Cl": {"a": 0.165, "b": 0.156, "c": 0.156}}}, "ground_state": {"method": "r²SCAN+U+rVV10", "program": "dft", "energy_above_hull_meV_per_atom": 40, "magnetic_order": "antiferromagnetic"}, "notes_on_the_results": {"notes": ["The zone's boundary is listed only where a wave doubles the cell. The softest mode there has 72% of its kinetic energy on Tl, 17% on Cl and 11% on Mn. Tl moves furthest.", "The spectrum has no gap wider than 6 cm⁻¹.", "The forces are those of its calculated antiferromagnetic order at 0 K."]}, "run_times": {"this_property": ["r²SCAN+U+rVV10 single point, 190 runs (spin-polarised): from 18 s (26 atoms, 32 k-points) to 1.8 min (52 atoms, 16 k-points) on 16 vCPUs, summing to 3.0 h.", "PBEsol+U single point (26 atoms, 18 k-points, spin-polarised): 8 s on 16 vCPUs (Intel Xeon).", "PBEsol+U relaxation, 2 runs (26 atoms, spin-polarised): 34 s (18 k-points, 6 steps) and 34 s (60 k-points, 2 steps) on 16 vCPUs (Intel Xeon).", "PBEsol+U single point with band energies, 3 runs (26 atoms, 60 k-points, spin-polarised): from 59 s (bands at 63 k-points) to 2.8 min (bands at 88 k-points) on 16 vCPUs (Intel Xeon), summing to 4.9 min.", "PBEsol+U DFPT permittivity and Born charges with their ground state (26 atoms, 16 k-points, further k-points of its own for the field's response, spin-polarised): 86 s on 16 vCPUs (Intel Xeon).", "phonopy, phonon spectrum and thermal properties from given force constants (13 atoms): 5 s on 4 vCPUs (AMD EPYC).", "phonopy, phonon density of states from given force constants (13 atoms): 2 s on 4 vCPUs (AMD EPYC).", "phonopy, phonon dispersion from given force constants (13 atoms): 3 s on 4 vCPUs (AMD EPYC).", "Together these used 49 vCPU-hours."]}}